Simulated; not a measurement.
{"material": "amorphous Ge₂₂Sb₂₂Te₅₆", "family": "selector and phase-change alloys", "design": {"base": "Te", "second": "Ge", "second_percent": 22, "third": "Sb", "third_percent": 22, "fourth": null, "fourth_percent": 0}, "nominal_atomic_percent": {"Ge": 22.0, "Sb": 22.0, "Te": 56.0}, "method": "One cell of this glass, which learned potentials quenched from the melt and DFT then relaxed. One cell's values scatter about the glass's. The melts were cooled under a load, which was chosen to bring six trial glasses near their measured densities. So fast a quench leaves more disorder than a real glass has, and the composition may really crystallise or unmix. The cells were relaxed in r²SCAN+rVV10 at one k-point, without spin, first by VASP and then more tightly by our DFT code, which moved this cell's atoms by up to 0.10 Å. The density, the neighbours, the spectrum and HSE06's levels are our DFT code's, of the cells as it left them. The moduli, the formation energy and any dielectric constant are VASP's, of the cells as VASP had left them. A cell counts as relaxed if no force is over 0.15 eV/Å. A learned potential proposes how the ions follow a strain or a field, and directions in which it slides are pinned. That can leave one cell's modulus a fifth too high. The moduli are Voigt's averages, an upper bound. Neighbours are counted within 0.4 Å of the sum of their covalent radii but not across four-membered rings, and their means are over the atoms. The mean bond length averages each kind of bond's median. The formation energy is from the elements' crystals and molecules, whose runs had their own cutoff and k-meshes, with no correction. The electrons' responses are plain r²SCAN's. The spectrum is our DFT code's, of independent electrons on a 2×2×2 mesh, with the empty bands raised by HSE06's shift. Tauc's line is fitted where α is 100,000 to 400,000 per cm. The index is at 1550 nm, from that spectrum alone. The index leaves out the defects' absorption, below the Tauc gap or under 0.25 eV in r²SCAN. A nearly gapless cell's index can be a fifth from the others'. In plain r²SCAN this cell's gap is 0.30 eV at Γ, but 0.16 eV on the spectrum's mesh, so a gap at Γ overstates its band gap.", "check_against_measurements": {"summary": "Against measurements on chalcogenide films and glasses, this method's mean error, and its root-mean-square error in a change, were: density 3% low and 4% (32 cases, and 1 with no value); Young's modulus 14% low and 20% (32 cases); index 7% high and 11% (18 cases); dielectric constant κ 4% high and 24% (8 cases, and 2 with no value); Tauc gap 22% low and 29% (27 cases). Over amorphous materials of all sorts, they were 1% high and 2% for 50 bond lengths, and 1% high and 13% for 53 coordination numbers. Between like materials the Tauc gap did no better than predicting no change. There were too few cases to judge dielectric constant κ. No formation energy or thermal conductivity was compared. The check didn't have our DFT code's relaxation, spectra and levels, so the errors with those are untested.", "properties": {"density": {"bar": "met", "least_change_taken_as_resolved": "10%"}, "Young's modulus": {"bar": "missed, with an error in a change of 20%, against a bar of 13% and 44% for predicting no change", "least_change_taken_as_resolved": "22%"}, "refractive index": {"bar": "missed, with an error in a change of 11%, against a bar of 3.5% and 22% for predicting no change", "least_change_taken_as_resolved": "13%"}, "mean bond length": {"bar": "missed, with an error in a change of 2.7% among films, against a bar of 2% and 22% for predicting no change", "least_change_taken_as_resolved": "4%"}, "mean coordination number": {"bar": "missed, with an error in a change of 13% (15% among films), against a bar of 10% and 69% for predicting no change", "least_change_taken_as_resolved": "17%"}}, "failed": {"Tauc gap, between like materials": "an error in a change of 29%, against a bar of 9% and 24% for predicting no change"}}, "atoms_in_the_cell": {"Ge": 22, "Sb": 22, "Te": 56}, "density_g_per_cm3": 5.705, "youngs_modulus_gpa": null, "mean_coordination": 2.82, "mean_bond_length_angstrom": 2.812, "formation_energy_ev_per_atom": 0.029, "refractive_index": 4.929, "tauc_gap_ev": 0.599, "bulk_modulus_gpa": null, "shear_modulus_gpa": null, "hse06_gap_between_levels_at_gamma_ev": 0.449, "failures": ["It gave no response to a field. As VASP had left it, its gap in r²SCAN is under 0.25 eV, which is too narrow for a finite field."], "structure_from_the_learned_potential": {"cubic_cell_side_angstrom": 14.725, "positions_angstrom": {"Ge": [[11.481, 5.676, 8.796], [12.456, 12.482, 11.183], [11.168, 14.52, 14.356], [9.472, 10.323, 14.496], [7.963, 13.306, 6.207], [11.798, 12.157, 5.103], [7.234, 1.971, 6.082], [9.291, 9.892, 6.955], [2.419, 10.152, 13.719], [14.677, 0.519, 3.055], [7.879, 6.801, 11.98], [3.375, 1.358, 11.89], [3.991, 3.867, 0.074], [5.152, 11.087, 6.661], [0.852, 3.253, 6.068], [8.003, 5.633, 8.226], [9.453, 1.419, 9.46], [0.73, 4.841, 2.647], [13.295, 10.325, 4.338], [9.867, 8.864, 3.61], [11.353, 3.419, 1.767], [12.545, 7.526, 1.417]], "Sb": [[8.126, 3.994, 4.507], [0.647, 3.929, 8.68], [3.881, 2.478, 4.006], [4.912, 9.241, 14.339], [1.138, 6.649, 14.067], [1.184, 11.467, 5.695], [13.007, 9.126, 12.655], [6.136, 10.337, 4.268], [2.152, 8.724, 5.637], [13.891, 14.116, 7.153], [2.547, 10.855, 9.365], [5.696, 2.843, 10.308], [12.47, 5.994, 5.197], [6.857, 13.41, 13.044], [10.023, 1.366, 12.499], [4.368, 14.472, 1.226], [5.398, 9.981, 11.565], [7.942, 6.178, 1.024], [7.618, 1.522, 1.427], [2.566, 13.018, 14.078], [11.287, 5.376, 11.465], [14.617, 1.108, 10.662]], "Te": [[2.672, 4.868, 5.013], [7.805, 9.02, 1.521], [9.474, 0.628, 6.872], [0.588, 12.743, 2.01], [4.033, 8.697, 3.477], [12.884, 1.726, 8.338], [9.025, 13.646, 0.796], [3.964, 5.685, 11.082], [10.193, 13.741, 10.666], [12.514, 14.634, 4.638], [8.16, 4.346, 10.723], [9.832, 1.995, 3.537], [3.359, 12.912, 7.159], [9.745, 7.675, 9.035], [0.171, 10.108, 8.028], [13.841, 6.342, 7.816], [6.138, 14.613, 4.832], [12.867, 1.256, 0.947], [0.617, 9.191, 0.647], [2.997, 12.87, 3.349], [7.152, 11.76, 8.218], [1.841, 8.924, 11.458], [5.874, 11.949, 0.628], [5.846, 6.2, 13.699], [12.369, 2.884, 12.244], [1.161, 0.678, 13.438], [10.529, 6.276, 2.824], [5.453, 3.301, 7.491], [2.994, 6.101, 1.408], [10.138, 4.178, 7.127], [4.211, 13.142, 11.71], [12.673, 12.413, 13.784], [2.227, 3.888, 12.555], [5.789, 1.469, 13.795], [14.528, 7.27, 3.664], [11.754, 8.835, 5.971], [7.014, 0.334, 9.989], [1.74, 0.854, 5.56], [9.261, 11.856, 4.423], [8.103, 10.706, 12.029], [9.239, 3.401, 14.677], [10.709, 7.942, 13.865], [7.553, 8.264, 5.622], [2.341, 1.316, 9.246], [6.015, 4.122, 2.51], [13.779, 5.038, 0.376], [13.516, 3.329, 4.437], [0.063, 13.08, 10.14], [11.514, 12.52, 7.656], [11.824, 10.129, 10.32], [2.952, 5.613, 8.4], [13.825, 6.687, 11.403], [4.113, 8.958, 7.771], [6.182, 7.622, 10.085], [2.366, 2.134, 1.628], [11.841, 10.297, 2.093]]}}, "structure_relaxed_by_dft": {"cubic_cell_side_angstrom": 14.925, "positions_angstrom": {"Ge": [[11.68, 5.703, 8.866], [12.555, 12.784, 11.315], [11.312, 14.814, 14.548], [9.75, 10.276, 14.636], [8.004, 13.496, 6.298], [11.768, 12.404, 5.113], [7.505, 2.095, 6.338], [9.424, 9.757, 7.386], [2.618, 10.252, 13.91], [0.047, 0.672, 3.301], [8.039, 6.969, 12.218], [3.46, 1.458, 11.988], [3.892, 3.924, 0.096], [5.217, 11.089, 6.859], [0.991, 3.28, 6.104], [8.164, 5.68, 8.503], [9.608, 1.422, 9.568], [0.938, 4.969, 2.724], [13.319, 10.548, 4.365], [9.981, 9.014, 3.71], [11.438, 3.43, 1.843], [12.744, 7.702, 1.348]], "Sb": [[8.165, 4.111, 4.582], [0.782, 3.975, 8.77], [3.991, 2.466, 3.821], [5.219, 8.983, 14.562], [1.138, 6.724, 14.232], [1.177, 11.456, 5.582], [13.188, 9.271, 12.791], [6.249, 10.203, 4.577], [2.098, 8.704, 5.846], [14.0, 14.338, 7.114], [2.323, 11.114, 9.469], [5.906, 2.961, 10.509], [12.891, 6.141, 5.199], [6.895, 13.698, 13.246], [10.154, 1.46, 12.698], [4.015, 13.999, 1.244], [5.677, 10.017, 11.887], [8.462, 6.331, 0.956], [7.693, 1.449, 1.557], [2.354, 13.163, 13.956], [11.571, 5.41, 11.563], [14.891, 1.348, 10.668]], "Te": [[2.957, 4.746, 5.126], [7.858, 9.106, 1.372], [9.751, 0.426, 7.02], [0.309, 13.19, 1.981], [4.165, 8.467, 3.891], [13.117, 1.78, 8.289], [9.168, 13.872, 0.721], [4.135, 5.841, 11.315], [10.244, 13.961, 10.879], [12.615, 14.881, 4.62], [8.374, 4.48, 11.031], [9.949, 2.113, 3.723], [3.39, 12.914, 6.775], [10.016, 7.743, 9.324], [14.898, 10.446, 8.018], [14.04, 6.374, 7.845], [6.194, 0.095, 5.163], [12.971, 1.272, 1.025], [0.654, 9.309, 0.519], [2.647, 11.85, 2.642], [7.173, 11.991, 8.332], [1.738, 9.278, 11.566], [5.966, 12.091, 0.54], [5.977, 6.178, 13.848], [12.552, 2.929, 12.455], [1.221, 0.866, 13.451], [10.722, 6.45, 2.831], [5.806, 3.624, 7.749], [3.097, 6.264, 1.309], [10.223, 4.271, 7.253], [4.23, 13.389, 11.832], [12.818, 12.76, 13.905], [2.31, 4.029, 12.702], [5.772, 1.275, 14.249], [14.87, 7.576, 3.7], [11.726, 8.989, 5.936], [7.113, 0.44, 10.061], [1.629, 0.756, 5.67], [9.226, 12.158, 4.369], [8.346, 10.794, 12.296], [9.279, 3.309, 0.058], [10.932, 7.838, 14.016], [7.754, 8.199, 5.889], [2.531, 1.469, 9.334], [6.077, 4.073, 2.565], [14.076, 5.132, 0.524], [13.879, 3.525, 4.396], [14.857, 13.48, 10.24], [11.463, 12.819, 7.702], [11.942, 10.387, 10.499], [2.706, 6.023, 8.764], [14.045, 6.828, 11.566], [3.996, 9.132, 8.113], [6.38, 7.809, 10.242], [2.204, 2.323, 1.647], [11.904, 10.446, 2.126]]}}, "structure_as_vasp_had_left_it": {"cubic_cell_side_angstrom": 14.928, "positions_angstrom": {"Ge": [[11.691, 5.697, 8.87], [12.571, 12.775, 11.328], [11.324, 14.814, 14.554], [9.737, 10.261, 14.657], [8.013, 13.479, 6.281], [11.788, 12.398, 5.107], [7.506, 2.072, 6.345], [9.432, 9.768, 7.385], [2.607, 10.273, 13.92], [0.061, 0.698, 3.285], [8.042, 6.992, 12.201], [3.453, 1.456, 11.986], [3.921, 3.93, 0.088], [5.208, 11.093, 6.872], [0.981, 3.285, 6.107], [8.163, 5.67, 8.497], [9.607, 1.414, 9.575], [0.941, 4.963, 2.725], [13.339, 10.541, 4.35], [9.97, 9.011, 3.72], [11.446, 3.438, 1.866], [12.72, 7.673, 1.361]], "Sb": [[8.177, 4.097, 4.597], [0.762, 3.972, 8.78], [4.007, 2.471, 3.844], [5.182, 9.074, 14.543], [1.139, 6.723, 14.241], [1.176, 11.474, 5.585], [13.152, 9.255, 12.839], [6.238, 10.24, 4.568], [2.095, 8.713, 5.837], [14.02, 14.343, 7.108], [2.318, 11.111, 9.484], [5.903, 2.948, 10.531], [12.874, 6.162, 5.201], [6.887, 13.708, 13.197], [10.154, 1.454, 12.703], [4.048, 14.034, 1.239], [5.647, 10.042, 11.835], [8.433, 6.348, 0.966], [7.698, 1.467, 1.541], [2.334, 13.188, 13.988], [11.561, 5.406, 11.571], [14.888, 1.348, 10.67]], "Te": [[2.952, 4.756, 5.135], [7.867, 9.118, 1.438], [9.759, 0.406, 7.02], [0.335, 13.213, 1.953], [4.171, 8.479, 3.879], [13.112, 1.779, 8.284], [9.163, 13.881, 0.704], [4.155, 5.835, 11.313], [10.256, 13.951, 10.89], [12.632, 14.878, 4.61], [8.376, 4.479, 11.035], [9.944, 2.083, 3.717], [3.383, 12.926, 6.815], [10.017, 7.737, 9.319], [14.9, 10.428, 8.015], [14.053, 6.38, 7.854], [6.193, 0.074, 5.152], [12.985, 1.281, 1.019], [0.678, 9.313, 0.548], [2.672, 11.883, 2.653], [7.193, 11.975, 8.328], [1.752, 9.256, 11.578], [5.978, 12.096, 0.515], [5.986, 6.218, 13.858], [12.558, 2.922, 12.446], [1.206, 0.894, 13.461], [10.706, 6.425, 2.867], [5.801, 3.604, 7.761], [3.111, 6.267, 1.31], [10.236, 4.26, 7.25], [4.205, 13.397, 11.829], [12.831, 12.751, 13.922], [2.315, 4.039, 12.705], [5.783, 1.297, 14.215], [14.864, 7.578, 3.681], [11.762, 8.998, 5.954], [7.109, 0.417, 10.057], [1.638, 0.763, 5.668], [9.245, 12.152, 4.345], [8.329, 10.788, 12.298], [9.297, 3.332, 0.051], [10.87, 7.792, 14.041], [7.76, 8.222, 5.867], [2.528, 1.466, 9.329], [6.086, 4.092, 2.579], [14.079, 5.113, 0.521], [13.876, 3.53, 4.387], [14.871, 13.475, 10.242], [11.479, 12.814, 7.701], [11.955, 10.374, 10.522], [2.691, 6.028, 8.785], [14.038, 6.833, 11.592], [3.986, 9.117, 8.106], [6.379, 7.811, 10.215], [2.236, 2.308, 1.649], [11.91, 10.431, 2.114]]}}, "notes_on_the_results": {"why_null": "Values of youngs_modulus_gpa, bulk_modulus_gpa and shear_modulus_gpa that aren't known to be sound are left out."}, "run_times": ["melt and quench on a learned NEP in LAMMPS, and an anneal on PET-MAD-S 1.6, 6 runs (100 atoms): 814 to 1,649 s each on 4 vCPUs (AMD EPYC).", "r²SCAN+rVV10 relaxation in our DFT code, 5 runs (100 atoms): 88 to 176 s each on 8 vCPUs (AMD EPYC, Intel Xeon).", "r²SCAN optical spectrum and HSE06 levels in our DFT code, 5 runs (100 atoms): 126 to 238 s each on 16 vCPUs (AMD EPYC, Intel Xeon)."]}